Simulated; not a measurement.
{"formula": "GaAs", "space_group": "F-43m", "property": "the optical frequencies, with the atoms that move in each", "method": {"name": "lattice dynamics at Γ, starting from the crystal as relaxed in r²SCAN+D3", "program": "our DFT code", "run_in": "r²SCAN+D3", "as_run": ["Our DFT code calculated the vibrations at Γ by perturbation theory in r²SCAN+D3, for the relaxed crystal."], "in_general": "The harmonic frequencies at the zone centre of the primitive cell are calculated in the ground state's own method and magnetic order, for a metal or an insulator. They leave out the longitudinal shift, anharmonicity and the rest of the zone, so they can't show that a crystal is stable. Against 15 or more crystals' measurements, r²SCAN's and HSE06's highest frequency was typically 2 or 3% off, more if soft. Our DFT code gives the force constants, or VASP the forces on displaced atoms, from which our own scripts take them. The scripts impose the crystal's symmetry and the acoustic sum rule, and find the modes."}, "notes": ["Our DFT code calculated the vibrations at Γ by perturbation theory in r²SCAN+D3, for the relaxed crystal."], "structure": {"cell": {"a": 5.639}, "sites": [["Ga", "4a", 0, 0, 0], ["As", "4c", 0.25, 0.25, 0.25]], "relaxed_in": "r²SCAN+D3", "starting_structure": "a measured one from the Crystallography Open Database"}, "values": {"lowest_optical_vibration_at_Γ_in_cm⁻¹": 270, "highest_vibration_at_Γ_without_the_longitudinal_shift_in_cm⁻¹": 270}, "notes_on_the_results": {"notes": ["Optical vibrations at Γ in cm⁻¹: 270 (×3). Its kinetic energy is 52% Ga and 48% As. In a polar crystal these are the transverse frequencies.", "Each element's frequency in cm⁻¹, if one of its atoms moved in every primitive cell, all in step, with the other atoms held, as a root mean square over sites and directions: Ga 194 and As 187. That leaves out the forces between an atom and its own copies, the nearest 4.0 Å away, so an atom that moved alone could be far faster. The root mean square of all the frequencies at Γ, with the three acoustic ones as zero, is 191 cm⁻¹."]}, "run_times": {"this_calculation": ["Our DFT code, r²SCAN+D3 DFPT Γ-point phonons with their ground state (2 atoms, 8×8×8 k-mesh): 52 s on 4 vCPUs (Intel Xeon)."]}}